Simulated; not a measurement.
{"formula": "C6H18N2O6S2Zn", "space_group": "C2/c", "property": "surface energy and band edges", "of": {"face": "(2 0 -1)", "terminations": ["SO (out of H3SO2), with O (out of HO) at 0.45 Å, O (out of H3SO2) at 1.17 Å, H at 1.68 Å, H (out of CH3) at 2.02 Å, Zn at 2.38 Å, CH2 (out of CH3) at 2.70 Å, N at 2.90 Å, H at 3.21 Å, H3SO2 at 3.59 Å, 2 C at 3.73 Å and HO at 4.06 Å beneath it as cut", "H, with H (out of CH3) at 0.33 Å, CH2 (out of CH3) at 1.02 Å, N at 1.21 Å, H at 1.52 Å, H3SO (out of H3SO2) at 1.90 Å, 2 C at 2.05 Å, HO at 2.38 Å, H (out of HO) at 2.55 Å, 2 C at 2.91 Å, H3O (out of H3SO2) at 3.05 Å and H at 3.44 Å beneath it as cut"]}, "method": {"name": "r²SCAN+rVV10 on a slab", "program": "dft"}, "notes": ["The cut isn't flat, but goes round some atoms.", "The cut breaks 2.2 Zn–O (1.96 Å) bonds per nm², besides 3.3 H···O (1.72 to 1.81 Å) hydrogen bonds, for the two new faces together.", "The slab's two sides differ, so its energy and stress are their means, and any pair of numbers is in the order of the terminations.", "The slab is bare and stoichiometric. A learned potential (PET-OMat) chose its cut.", "The remaining notes are on the crystal's structure and ground state.", "The gap in r²SCAN+rVV10 is typically 20 to 30% too narrow, by our tests."], "caution": "Some of these results are doubtful; see the notes after them.", "structure": {"cell": {"a": 20.112, "b": 8.481, "c": 8.037, "beta": 107.83}, "sites": [["N", "8f", 0.0903, 0.1403, 0.0031], ["H", "8f", 0.0474, 0.1986, 0.019], ["H", "8f", 0.0856, 0.1418, 0.8703], ["H", "8f", 0.0901, 0.0247, 0.0461], ["H", "8f", 0.1319, 0.1773, 0.3422], ["H", "8f", 0.1459, 0.3487, 0.0888], ["H", "8f", 0.1959, 0.0516, 0.3071], ["H", "8f", 0.1961, 0.1925, 0.0444], ["H", "8f", 0.2113, 0.3985, 0.413], ["H", "8f", 0.2245, 0.2027, 0.6532], ["Zn", "4e", 0, 0.4728, 0.25], ["C", "8f", 0.1557, 0.2222, 0.1043], ["C", "8f", 0.1776, 0.174, 0.2951], ["C", "8f", 0.2341, 0.2818, 0.4077], ["O", "8f", 0.0182, 0.3339, 0.4545], ["O", "8f", 0.0849, 0.4206, 0.75], ["O", "8f", 0.0898, 0.1497, 0.6601], ["S", "8f", 0.0908, 0.3181, 0.5968]], "relaxed_in": "r²SCAN+rVV10", "starting_structure": "a measured one from the Crystallography Open Database", "slab": {"atoms": 210, "thickness_A": 21.4, "surface_cell": {"a": 8.48, "b": 11.58, "gamma": 111.5}}}, "values": {"mean_surface_energy_J_per_m2": null, "ionisation_energy_eV": null, "electron_affinity_eV": null}, "ground_state": {"method": "r²SCAN+rVV10", "program": "dft", "energy_above_hull_meV_per_atom": 134, "magnetic_order": "none"}, "notes_on_the_results": {"notes": ["As cut, the slab has an electric field inside, from a polar cut or from charge that passes between its sides, and it wasn't relaxed. Another termination of this face needn't have one. Such a field tilts a slab's levels, and makes its energy depend on its thickness. So its figures are unreliable, and none is given as a value.", "The remaining notes are on the crystal's structure and ground state.", "Its volume ends 5% smaller than in the measured structure from which it began. The calculation leaves out thermal and zero-point expansion."], "on_the_method": {"known_error": "None applies, since it gives no value."}}, "run_times": {"this_property": ["The learned potential PET-OMat, first guess at the structure, which DFT may not use (70 atoms): 33 s on 4 vCPUs (AMD EPYC).", "The learned potential PET-OMat, screening and relaxations of candidate slabs, 8 runs: from 11 s (at most 128 atoms) to 13 min (at most 200 atoms, 1 face) on 16 vCPUs, summing to 47 min.", "r²SCAN+rVV10 single point, 19 runs: from 9 s (70 atoms, 3×3×3 k-mesh) to 8.4 min (210 atoms, 25 k-points, cell with vacuum) on 16 vCPUs, summing to 42 min.", "r²SCAN+rVV10 relaxation in a fixed cell, 4 runs (cell with vacuum): from 43 s (140 atoms, 4 k-points, 12 steps) to 7.5 min (210 atoms, 20 k-points, 21 steps) on 16 vCPUs, summing to 11 min.", "HSE06 single point with band energies (70 atoms, 9 k-points, bands at 1 k-point): 21 s on 16 vCPUs (Intel Xeon).", "r²SCAN+rVV10 single point with band energies, 2 runs (70 atoms, bands at 1 k-point): 7 s (15 k-points) and 8 s (9 k-points) on 16 vCPUs (AMD EPYC).", "HSE06 single point (140 atoms, 6 k-points, cell with vacuum): 4.5 min on 16 vCPUs (AMD EPYC).", "Together these used 28 vCPU-hours.", "These runs were for 6 cuts of its faces together."]}}